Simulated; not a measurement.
{"formula": "Li2CeMoF8", "space_group": "P-1", "property": "band gap", "method": {"name": "HSE06, without phonons or spin–orbit coupling", "program": "dft", "known_error": "In our one test on a magnet of a 4d or 5d metal HSE06's gap was about 2 eV wider than the measured one, and in 44 magnetic insulators of 3d metals it missed by 0.7 eV on average."}, "notes": ["Whether the gap is direct is judged in the zone of the magnetic cell, which is twice as large as the crystal's primitive cell and folds its bands.", "Excitations within a partly filled d shell can absorb light far below this gap.", "An atomic sphere holds only a third to three quarters of a 4d or 5d ion's spin.", "The remaining notes are on the crystal's structure and ground state.", "The gap in r²SCAN+U may be too narrow, but a U on Mo or W can also open a gap in a crystal that is really a metal.", "r²SCAN+U can choose the wrong magnetic order, or give one to a crystal that really has none."], "caution": "The crystal's structure or ground state is in some doubt; see the notes after the results.", "structure": {"cell": {"a": 4.154, "b": 5.002, "c": 7.409, "alpha": 83.96, "beta": 90.74, "gamma": 85.55}, "sites": [["Li", "2i", 0.4658, 0.461, 0.6944], ["Ce", "1a", 0, 0, 0], ["Mo", "1b", 0, 0, 0.5], ["F", "2i", 0.1538, 0.761, 0.7414], ["F", "2i", 0.1305, 0.7628, 0.2947], ["F", "2i", 0.355, 0.2669, 0.4877], ["F", "2i", 0.4296, 0.2567, 0.9398]], "relaxed_in": "r²SCAN+U (U = 1 eV on Ce and 2.7 eV on Mo)", "starting_structure": "a calculated one from the Alexandria database"}, "values": {"band_gap_eV": 4.46, "gap_type": "indirect", "least_direct_gap_eV": 4.49, "sizes_of_the_largest_moments_within_atomic_spheres_μB": {"Mo": 1.75, "Ce": 0.94}}, "ground_state": {"method": "r²SCAN+U", "program": "dft", "energy_above_hull_meV_per_atom": 75, "band_gap_eV": 2.11, "magnetic_order": "antiferromagnetic"}, "notes_on_the_results": {"notes": ["The remaining notes are on the crystal's structure and ground state.", "The crystal's relaxation moved far from the starting structure."]}, "run_times": {"this_property": ["HSE06 single point with band energies (24 atoms, 24 k-points, bands at 5 k-points, spin-polarised): 5.8 min on 16 vCPUs (Intel Xeon)."]}}